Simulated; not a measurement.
{"material": "amorphous Zr₀.₇Si₀.₃O₂ on monolayer WSe₂", "family": "amorphous insulators on monolayer channels", "design": {"channel": "WSe2", "host": "Zr", "guest": "Si", "share": 0.3, "nitrogen": 0}, "what": "one periodic stack of amorphous Zr₀.₇Si₀.₃O₂ and monolayer WSe₂, with two interfaces", "formula": "W12Zr28H8O84Se24Si12", "method": "A stack is periodic, with one perfect trigonal prismatic sheet of 12 formula units between the two faces of a film of the insulator. The film was melted and quenched alone by the learned potential PET-MAD, with every mass set to 25 u, and four hydrogens on each face, which extra anions balance (two H₂O in an oxide). Restraints kept it within 21 Å, the anions apart, and each hydrogen on an anion near its face. That potential, with D3's dispersion, laid the sheet on the film and set the stack's height. Then r²SCAN+rVV10 relaxed its atoms for up to about eight steps at Γ, and r²SCAN at one other k-point lined up the sheet and the film's middle by the potentials at their atoms. The insulator's edges are medians over 6 cells of the glass alone, which PET-MAD quenched and r²SCAN relaxed. They are from PBE0 with 1/ε∞ of exact exchange, in one snapshot of PET-MAD's zero-point and 300 K vibrations. The sheet is cut from the 2H crystal, as r²SCAN+rVV10 relaxes that. Its edges are the free sheet's in HSE06, each moved as spin–orbit coupling moves r²SCAN's. The code is our DFT code, but for the crystal, the spin–orbit shifts and the glass's ε∞, which are VASP's.", "check_against_measurements": {"summary": "This method failed its check, against 20 barriers for holes by photoemission on MoS₂ and WS₂ of one or more layers. A change of insulator was 1.31 eV off (root mean square), where 0.5 was allowed and predicting no change gives 1.28. The values were 1.0 eV off, and the worst, one each of TiO₂ and ZnO, 2.5 eV. Three changes of channel on silica were 0.95 eV off, against 0.57. Six conduction edges by internal photoemission were from 0.4 eV too low to 1.4 eV too high. These figures are from before hydrogen was tethered to the anions in the melt. The channel's gap, which the barrier for electrons subtracts, is unchecked, as are the density, the permittivity and the bonds.", "properties": {}}, "caveats": ["The barriers rest on the dipoles of the film's faces, which the potential and the assumed amount of hydrogen set, and the standard errors leave that out. The potential feels no long-range field, and nothing keeps a film unpolarised. So a stack's barriers are for the film's middle, between faces whose own can differ by 2 eV. An insulator that is grown on a sheet may meet it quite differently, and its screening of the sheet's gap isn't included.", "A stack has a gap if r²SCAN gives it over 0.3 eV at its one k-point. The others are averaged in, and the mean is unsound if they are the majority.", "By our own rule, a cell is partly crystallised if its cations' strongest Bragg peak is over half a perfect crystal's. Glassy ones have 0.15 to 0.4 of it, and some lie between.", "The hybrid's gaps of these glasses can miss those of real films by about 2 eV either way. Silica's is 9.9 eV against a measured 8.9 (Afanas'ev and Stesmans, 2000).", "The quick quench leaves defects in some films, such as molecules of water, or silicon with under four anions."], "this_stack": {"electron_barrier_ev": 1.487, "hole_barrier_ev": 2.975, "r2scan_gap_at_one_k_point_ev": 2.304}, "mean_of_all_stacks": {"electron_barrier_ev": 1.121, "hole_barrier_ev": 3.341, "percent_with_a_gap": 100.0}, "partly_crystallised": false, "strongest_bragg_peak_of_the_cations": 0.305, "closest_pair_across_without_hydrogen": {"atoms": "Se–O", "angstrom": 3.26}, "hydrogens_on_no_anion": 0, "oxygens_with_two_or_more_hydrogens": 0, "silicons_with_under_four_anions": 0, "quench_ps": 13.8, "structure_from_learned_potential": {"lattice_angstrom": [[11.424, 0.0, 0.0], [-5.712, 9.894, 0.0], [0.0, 0.0, 26.178]], "sites_fractional": [["W", 0.1606, 0.6643, 0.065], ["Se", 0.829, 0.3322, 0.0029], ["Se", 0.8279, 0.3312, 0.1287], ["W", 0.3262, 0.9974, 0.0653], ["Se", 0.9941, 0.6644, 0.0013], ["Se", 0.9949, 0.6658, 0.1287], ["W", 0.1604, 0.1644, 0.0648], ["Se", 0.8272, 0.831, 0.0011], ["Se", 0.8274, 0.8313, 0.1283], ["W", 0.3274, 0.4977, 0.0648], ["Se", 0.9942, 0.1646, 0.0011], ["Se", 0.9939, 0.1637, 0.1286], ["W", 0.4939, 0.8307, 0.0647], ["Se", 0.161, 0.4978, 0.0013], ["Se", 0.1614, 0.4983, 0.1287], ["W", 0.4929, 0.3304, 0.0654], ["Se", 0.1608, 0.9978, 0.0011], ["Se", 0.1597, 0.9978, 0.1284], ["W", 0.6606, 0.6648, 0.0649], ["Se", 0.3276, 0.331, 0.0011], ["Se", 0.3265, 0.331, 0.1286], ["W", 0.8274, 0.9978, 0.0647], ["Se", 0.4942, 0.6642, 0.0009], ["Se", 0.494, 0.6646, 0.1283], ["W", 0.6602, 0.1641, 0.0654], ["Se", 0.3271, 0.8311, 0.0014], ["Se", 0.3274, 0.831, 0.1284], ["W", 0.8286, 0.4991, 0.0656], ["Se", 0.4928, 0.1637, 0.0023], ["Se", 0.4934, 0.164, 0.1288], ["W", 0.9941, 0.8313, 0.0648], ["Se", 0.6607, 0.4966, 0.0025], ["Se", 0.6607, 0.4982, 0.1287], ["W", 0.9956, 0.3312, 0.0652], ["Se", 0.6604, 0.9983, 0.0013], ["Se", 0.6605, 0.9972, 0.1283], ["O", 0.3115, 0.3997, 0.551], ["O", 0.5291, 0.0895, 0.4254], ["O", 0.1876, 0.9852, 0.8035], ["O", 0.8983, 0.7978, 0.7997], ["Zr", 0.2525, 0.1639, 0.7726], ["O", 0.7986, 0.1507, 0.6984], ["O", 0.5675, 0.9735, 0.7427], ["O", 0.1318, 0.0716, 0.6094], ["Si", 0.551, 0.4989, 0.421], ["Si", 0.4545, 0.8828, 0.7866], ["Zr", 0.4192, 0.2912, 0.539], ["O", 0.099, 0.5103, 0.5764], ["Si", 0.7701, 0.4867, 0.5539], ["Zr", 0.8252, 0.447, 0.4287], ["O", 0.6127, 0.3786, 0.5419], ["O", 0.3763, 0.1173, 0.5665], ["O", 0.1338, 0.1947, 0.4669], ["O", 0.6624, 0.9093, 0.5338], ["O", 0.7828, 0.6329, 0.5515], ["O", 0.4536, 0.5471, 0.8553], ["O", 0.1033, 0.8356, 0.3422], ["O", 0.1074, 0.6581, 0.655], ["O", 0.6157, 0.4462, 0.7021], ["O", 0.2815, 0.9153, 0.4408], ["O", 0.0887, 0.5721, 0.2954], ["Zr", 0.276, 0.2563, 0.4089], ["Zr", 0.9957, 0.2653, 0.4303], ["O", 0.7115, 0.3349, 0.3693], ["O", 0.1356, 0.157, 0.3562], ["O", 0.9722, 0.6157, 0.8181], ["O", 0.0835, 0.4496, 0.8228], ["Zr", 0.9274, 0.6348, 0.6643], ["Zr", 0.717, 0.7609, 0.5403], ["O", 0.5702, 0.1159, 0.317], ["O", 0.6587, 0.2332, 0.9009], ["O", 0.3425, 0.1138, 0.3708], ["Si", 0.5024, 0.3054, 0.6732], ["O", 0.0779, 0.402, 0.4905], ["Si", 0.7306, 0.0679, 0.7507], ["O", 0.0498, 0.9285, 0.4257], ["Zr", 0.1115, 0.6445, 0.3644], ["Zr", 0.3702, 0.4911, 0.6235], ["O", 0.6873, 0.5079, 0.4401], ["O", 0.5326, 0.6661, 0.5728], ["Si", 0.4607, 0.6128, 0.7994], ["Zr", 0.0217, 0.2121, 0.6774], ["Si", 0.6213, 0.5897, 0.71], ["O", 0.0238, 0.0144, 0.2769], ["Zr", 0.99, 0.0007, 0.4843], ["O", 0.478, 0.385, 0.3759], ["O", 0.0467, 0.3365, 0.7409], ["O", 0.9027, 0.9794, 0.6602], ["O", 0.9061, 0.2173, 0.3508], ["O", 0.4336, 0.4352, 0.4664], ["Zr", 0.9403, 0.337, 0.5496], ["O", 0.2948, 0.713, 0.3897], ["O", 0.0784, 0.0971, 0.73], ["O", 0.4379, 0.2423, 0.8255], ["Zr", 0.2066, 0.9494, 0.5766], ["O", 0.4928, 0.7671, 0.803], ["O", 0.7897, 0.8188, 0.4691], ["O", 0.7164, 0.605, 0.885], ["Zr", 0.7115, 0.835, 0.4011], ["O", 0.2968, 0.8114, 0.7709], ["O", 0.9197, 0.2399, 0.6172], ["O", 0.3599, 0.2181, 0.2816], ["O", 0.5939, 0.606, 0.7726], ["O", 0.9445, 0.6572, 0.4011], ["O", 0.3675, 0.1818, 0.464], ["Zr", 0.1901, 0.0271, 0.3032], ["O", 0.3821, 0.2228, 0.7144], ["Zr", 0.5424, 0.2745, 0.3255], ["O", 0.7221, 0.2048, 0.5564], ["O", 0.5061, 0.5956, 0.679], ["O", 0.8998, 0.1571, 0.5059], ["O", 0.9989, 0.8169, 0.619], ["O", 0.8646, 0.8312, 0.358], ["O", 0.7323, 0.401, 0.8086], ["O", 0.5669, 0.6422, 0.4038], ["Zr", 0.6937, 0.1217, 0.3698], ["O", 0.6301, 0.393, 0.2661], ["Zr", 0.405, 0.8398, 0.4457], ["O", 0.6137, 0.9329, 0.4287], ["O", 0.0393, 0.8106, 0.7182], ["O", 0.1085, 0.9374, 0.5179], ["Zr", 0.789, 0.6043, 0.8176], ["O", 0.4878, 0.9978, 0.83], ["Zr", 0.9127, 0.9034, 0.7351], ["O", 0.7983, 0.977, 0.7633], ["Zr", 0.6811, 0.0751, 0.497], ["O", 0.9089, 0.5113, 0.7229], ["O", 0.8323, 0.4796, 0.6095], ["O", 0.2177, 0.4009, 0.413], ["Si", 0.9789, 0.9493, 0.614], ["O", 0.2549, 0.7924, 0.5763], ["O", 0.5657, 0.9619, 0.6223], ["O", 0.247, 0.9527, 0.2469], ["Si", 0.3785, 0.072, 0.4273], ["O", 0.5807, 0.2252, 0.6587], ["O", 0.4477, 0.3534, 0.6236], ["Zr", 0.5981, 0.2002, 0.8321], ["O", 0.3655, 0.6836, 0.4953], ["Zr", 0.9325, 0.0554, 0.3349], ["O", 0.0049, 0.4681, 0.4027], ["O", 0.8925, 0.9287, 0.5617], ["O", 0.8573, 0.4556, 0.5105], ["O", 0.9001, 0.0476, 0.4168], ["O", 0.7935, 0.2368, 0.4407], ["O", 0.7225, 0.9604, 0.3393], ["Zr", 0.1158, 0.7978, 0.7822], ["O", 0.476, 0.9516, 0.5148], ["Si", 0.188, 0.6469, 0.6075], ["O", 0.3299, 0.6513, 0.6208], ["Zr", 0.9154, 0.4144, 0.7821], ["O", 0.1986, 0.2848, 0.8074], ["O", 0.7588, 0.1918, 0.7916], ["Si", 0.1649, 0.3983, 0.7871], ["O", 0.7791, 0.702, 0.6993], ["Zr", 0.4712, 0.8175, 0.5697], ["Si", 0.9851, 0.8117, 0.3843], ["Zr", 0.2784, 0.4825, 0.4863], ["O", 0.1987, 0.3551, 0.6565], ["Zr", 0.6926, 0.151, 0.6327], ["O", 0.3169, 0.5229, 0.7709], ["H", 0.0667, 0.4816, 0.2873], ["H", 0.7262, 0.4477, 0.2623], ["H", 0.375, 0.2538, 0.2475], ["H", 0.3361, 0.9785, 0.2353], ["H", 0.7097, 0.5654, 0.9183], ["H", 0.73, 0.2748, 0.9258], ["H", 0.4507, 0.3252, 0.8406], ["H", 0.5389, 0.5814, 0.8733]]}, "structure_after_r2scan": {"lattice_angstrom": [[11.424, 0.0, 0.0], [-5.712, 9.894, 0.0], [0.0, 0.0, 26.178]], "sites_fractional": [["W", 0.1565, 0.6651, 0.0824], ["Se", 0.8227, 0.3314, 0.0188], ["Se", 0.8233, 0.3325, 0.146], ["W", 0.3229, 0.9983, 0.0827], ["Se", 0.9903, 0.6659, 0.0186], ["Se", 0.9897, 0.6653, 0.1463], ["W", 0.1562, 0.1649, 0.0826], ["Se", 0.8237, 0.8329, 0.0185], ["Se", 0.8228, 0.8318, 0.1462], ["W", 0.3233, 0.499, 0.0824], ["Se", 0.99, 0.1652, 0.0187], ["Se", 0.9897, 0.1653, 0.1465], ["W", 0.4897, 0.8317, 0.0822], ["Se", 0.1567, 0.4986, 0.0185], ["Se", 0.1566, 0.4986, 0.1463], ["W", 0.49, 0.3317, 0.0823], ["Se", 0.1566, 0.9987, 0.0188], ["Se", 0.1563, 0.9984, 0.1464], ["W", 0.6564, 0.6659, 0.0819], ["Se", 0.323, 0.3317, 0.0188], ["Se", 0.3235, 0.3321, 0.1462], ["W", 0.8232, 0.9989, 0.0825], ["Se", 0.4893, 0.6652, 0.0182], ["Se", 0.4902, 0.6656, 0.1461], ["W", 0.6558, 0.1649, 0.0826], ["Se", 0.3229, 0.8319, 0.0186], ["Se", 0.3233, 0.8313, 0.1463], ["W", 0.8233, 0.4993, 0.0821], ["Se", 0.4892, 0.1646, 0.0188], ["Se", 0.4895, 0.165, 0.1466], ["W", 0.9898, 0.8321, 0.0825], ["Se", 0.6563, 0.4986, 0.0182], ["Se", 0.6568, 0.4998, 0.1456], ["W", 0.9903, 0.3319, 0.0824], ["Se", 0.6565, 0.9988, 0.0186], ["Se", 0.6559, 0.9983, 0.1463], ["O", 0.3201, 0.4008, 0.5456], ["O", 0.5451, 0.1034, 0.4225], ["O", 0.1836, 0.9819, 0.7978], ["O", 0.9121, 0.7971, 0.799], ["Zr", 0.2421, 0.1496, 0.7621], ["O", 0.7954, 0.1284, 0.6906], ["O", 0.5601, 0.9639, 0.7355], ["O", 0.065, 0.1076, 0.621], ["Si", 0.5621, 0.5071, 0.4135], ["Si", 0.449, 0.8808, 0.781], ["Zr", 0.4134, 0.2807, 0.5382], ["O", 0.1011, 0.5057, 0.5695], ["Si", 0.7677, 0.4915, 0.5467], ["Zr", 0.8332, 0.4501, 0.4231], ["O", 0.6089, 0.3816, 0.5372], ["O", 0.3811, 0.1168, 0.5754], ["O", 0.1439, 0.212, 0.459], ["O", 0.665, 0.9141, 0.5292], ["O", 0.7906, 0.6399, 0.5365], ["O", 0.435, 0.5526, 0.8591], ["O", 0.1177, 0.8506, 0.3452], ["O", 0.1118, 0.6624, 0.646], ["O", 0.5521, 0.4028, 0.7115], ["O", 0.2939, 0.9274, 0.4397], ["O", 0.088, 0.5838, 0.287], ["Zr", 0.2897, 0.2658, 0.4034], ["Zr", 0.011, 0.2779, 0.4195], ["O", 0.7231, 0.3374, 0.3634], ["O", 0.1436, 0.1538, 0.3539], ["O", 0.9686, 0.6019, 0.8054], ["O", 0.063, 0.4177, 0.8235], ["Zr", 0.9293, 0.6199, 0.6653], ["Zr", 0.7206, 0.7662, 0.5347], ["O", 0.5771, 0.1194, 0.3121], ["O", 0.6405, 0.2368, 0.8964], ["O", 0.3568, 0.1233, 0.3682], ["Si", 0.481, 0.2813, 0.6688], ["O", 0.0821, 0.4069, 0.4823], ["Si", 0.7235, 0.0549, 0.7443], ["O", 0.0443, 0.9157, 0.4341], ["Zr", 0.1153, 0.6526, 0.3565], ["Zr", 0.3873, 0.5032, 0.618], ["O", 0.6939, 0.5076, 0.4338], ["O", 0.5364, 0.6692, 0.5673], ["Si", 0.4431, 0.611, 0.8021], ["Zr", 0.0342, 0.2316, 0.6671], ["Si", 0.598, 0.5607, 0.7154], ["O", 0.0423, 0.0205, 0.2716], ["Zr", 0.9926, 0.0216, 0.4824], ["O", 0.4889, 0.3921, 0.3687], ["O", 0.0474, 0.3345, 0.7369], ["O", 0.8578, 0.8764, 0.6573], ["O", 0.9201, 0.2269, 0.3427], ["O", 0.442, 0.4476, 0.4575], ["Zr", 0.9414, 0.3356, 0.5412], ["O", 0.2997, 0.7242, 0.3818], ["O", 0.0582, 0.0832, 0.7242], ["O", 0.4339, 0.2376, 0.8108], ["Zr", 0.2203, 0.9428, 0.5644], ["O", 0.4849, 0.7681, 0.802], ["O", 0.7907, 0.8352, 0.4645], ["O", 0.6964, 0.5807, 0.8722], ["Zr", 0.7236, 0.8465, 0.3947], ["O", 0.2916, 0.8079, 0.7647], ["O", 0.9176, 0.2592, 0.6134], ["O", 0.3694, 0.2272, 0.2781], ["O", 0.5635, 0.591, 0.774], ["O", 0.9492, 0.6603, 0.3963], ["O", 0.3808, 0.1921, 0.4611], ["Zr", 0.2061, 0.033, 0.3009], ["O", 0.3473, 0.1676, 0.698], ["Zr", 0.5557, 0.2834, 0.3187], ["O", 0.7232, 0.2043, 0.5501], ["O", 0.5285, 0.6027, 0.6725], ["O", 0.9052, 0.1545, 0.5026], ["O", 0.0556, 0.8646, 0.6104], ["O", 0.8842, 0.848, 0.3553], ["O", 0.7322, 0.3937, 0.8007], ["O", 0.5861, 0.6519, 0.3942], ["Zr", 0.7058, 0.1307, 0.3634], ["O", 0.6549, 0.4051, 0.263], ["Zr", 0.4101, 0.841, 0.4389], ["O", 0.6185, 0.938, 0.4219], ["O", 0.0295, 0.7933, 0.7128], ["O", 0.1489, 0.025, 0.5215], ["Zr", 0.7869, 0.5986, 0.8056], ["O", 0.4823, 0.9991, 0.8226], ["Zr", 0.9029, 0.8936, 0.7337], ["O", 0.7832, 0.9595, 0.7614], ["Zr", 0.6834, 0.0779, 0.4906], ["O", 0.9076, 0.4779, 0.7104], ["O", 0.8242, 0.4966, 0.6044], ["O", 0.228, 0.4107, 0.4045], ["Si", 0.9726, 0.9473, 0.6134], ["O", 0.2536, 0.7797, 0.562], ["O", 0.5601, 0.965, 0.616], ["O", 0.2811, 0.9517, 0.2554], ["Si", 0.3939, 0.0831, 0.4244], ["O", 0.5896, 0.2335, 0.6558], ["O", 0.4453, 0.3503, 0.62], ["Zr", 0.593, 0.1995, 0.8262], ["O", 0.3748, 0.685, 0.4869], ["Zr", 0.9456, 0.0627, 0.327], ["O", 0.0134, 0.4758, 0.3946], ["O", 0.8982, 0.9256, 0.5574], ["O", 0.8569, 0.4538, 0.5063], ["O", 0.9118, 0.0603, 0.4101], ["O", 0.8075, 0.2438, 0.4355], ["O", 0.736, 0.9706, 0.3328], ["Zr", 0.1118, 0.7927, 0.7778], ["O", 0.4784, 0.9555, 0.5088], ["Si", 0.1899, 0.6432, 0.5993], ["O", 0.3347, 0.6562, 0.6144], ["Zr", 0.9112, 0.398, 0.7773], ["O", 0.2042, 0.2802, 0.7987], ["O", 0.7515, 0.1812, 0.7839], ["Si", 0.1571, 0.388, 0.7851], ["O", 0.764, 0.64, 0.7204], ["Zr", 0.4748, 0.8208, 0.5638], ["Si", 0.9945, 0.8197, 0.3856], ["Zr", 0.2833, 0.4825, 0.4803], ["O", 0.2143, 0.3825, 0.6532], ["Zr", 0.6941, 0.1533, 0.6279], ["O", 0.2998, 0.5271, 0.7728], ["H", 0.0512, 0.492, 0.2756], ["H", 0.7425, 0.4376, 0.2478], ["H", 0.3733, 0.2626, 0.2443], ["H", 0.3698, 0.9625, 0.2522], ["H", 0.7049, 0.5519, 0.9058], ["H", 0.6953, 0.2574, 0.9266], ["H", 0.4426, 0.3191, 0.8258], ["H", 0.5213, 0.5662, 0.8715]]}, "definitions": "The barrier for holes is the channel's valence edge less the insulator's, and that for electrons is the insulator's conduction edge less the channel's. By our own rule, the glass's valence edge passes over one filled level for every 20 anions, which in oxides usually puts it 0.2 to 0.7 eV under the highest, and with nitrogen can put it further. Its conduction edge passes over up to as many empty levels that are spread over fewer than ten atoms.", "run_times": ["r²SCAN and HSE06 on the channel in our DFT code, 2 runs (3 to 12 atoms): 24 to 45 s each on 16 vCPUs (AMD EPYC, Intel Xeon).", "melt, quench and vibrations of the glass with PET-MAD, 6 runs (102 atoms): 1,764 to 1,959 s each on 4 vCPUs (AMD EPYC).", "r²SCAN relaxation of the glass in our DFT code, 6 runs (102 atoms): 129 to 312 s each on 16 vCPUs (AMD EPYC, Intel Xeon).", "levels of the glass in our DFT code, once with HSE06 and twice with dielectric-dependent PBE0, 6 runs (102 atoms): 191 to 314 s each on 16 vCPUs (AMD EPYC, Intel Xeon).", "melt and quench of the film with PET-MAD, 16 runs (132 atoms): 923 to 4,598 s each on 4 vCPUs (AMD EPYC, Intel Xeon).", "relaxation of the sheet on the film with PET-MAD and D3, 16 runs (168 atoms): 529 to 908 s each on 4 vCPUs (AMD EPYC).", "r²SCAN+rVV10 relaxation of the stack in our DFT code, 16 runs (168 atoms): 75 to 250 s each on 16 vCPUs (AMD EPYC, Intel Xeon)."]}